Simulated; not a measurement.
{"formula": "Ge2P2Se6", "space_group": "Pc", "property": "refractive index and optical absorption", "method": {"name": "r²SCAN+rVV10 by independent particles, moved to HSE06's gap, without excitons, local fields, phonons or spin–orbit coupling", "program": "dft", "known_error": "In our tests on 54 crystals with direct gaps over 1.2 eV, it missed the refractive index measured below the gap by 3% on average, while Abbe numbers were about a quarter too high, and absorption near the edge was often only half the measured."}, "notes": ["Local fields would lower the index and the absorption most for light polarised perpendicular to its layers. In our tests on four layered semiconductors, that index less the one within the layers was 0.2 to 0.6 too high, so a large birefringence may be half the real one, and a small one many times too small or of the wrong sign.", "The onsets share the error of HSE06's gap. In our tests on 150 semiconductors to which it gave 1 to 4 eV, HSE06 missed the measured gap by 0.3 eV on average, and was up to about 1 eV too narrow in ionic ones.", "Coordinates of k are in the reciprocal axes of the conventional cell.", "The remaining notes are on the crystal's structure and ground state.", "The gap in r²SCAN+rVV10 is typically 20 to 30% too narrow, by our tests."], "structure": {"cell": {"a": 6.723, "b": 7.695, "c": 11.939, "beta": 124.42}, "sites": [["Ge", "2a", 0, 0.1015, 0], ["Ge", "2a", 0.4909, 0.3545, 0.468], ["P", "2a", 0.6418, 0.1417, 0.2378], ["P", "2a", 0.9008, 0.3528, 0.3671], ["Se", "2a", 0.072, 0.4522, 0.2679], ["Se", "2a", 0.1574, 0.2247, 0.5624], ["Se", "2a", 0.3938, 0.249, 0.0358], ["Se", "2a", 0.4858, 0.0611, 0.3497], ["Se", "2a", 0.6631, 0.4502, 0.8634], ["Se", "2a", 0.8704, 0.0721, 0.7528]], "relaxed_in": "r²SCAN+rVV10", "starting_structure": "a guess, made by putting other elements into another crystal's structure, and relaxing or resizing it with learned potentials"}, "values": {"refractive_index_at_long_wavelengths": 2.93, "electronic_permittivity": 8.56, "refractive_index_at_589_nm": 3.31, "refractive_index_at_589_nm_by_polarisation": {"at 16° from c": 3.18, "along b": 3.31, "at 18° from a": 3.42}, "birefringence_at_long_wavelengths": 0.145, "birefringence_at_589_nm": 0.241, "abbe_number": null, "onset_of_direct_absorption_at_1_per_μm_eV": 2.38, "onset_above_band_gap_eV": 0.19, "onset_of_direct_absorption_at_10_per_μm_eV": 2.76, "direct_absorption_at_589_nm_per_μm": 0, "efficiency_of_an_ideal_solar_cell_0.5_μm_thick_by_direct_absorption_percent": 13.7}, "ground_state": {"method": "r²SCAN+rVV10", "program": "dft", "energy_above_hull_meV_per_atom": 50, "magnetic_order": "none"}, "notes_on_the_results": {"notes": ["Every transition is moved up by 0.46 eV, which makes the least direct gap 2.30 eV, as in HSE06. The band gap in HSE06 is 2.19 eV, and without phonons nothing is absorbed between the two.", "The transition across r²SCAN+rVV10's least direct gap, at a point near k = (0.49, 0.18, −0.96), is weak: its Kane energy 2|p|²/m is 0.11 eV, as a mean over polarisations. The first transition at that point whose mean Kane energy is 1 eV or more lies 1.47 eV higher.", "Some polarisation reaches 1 per μm at 2.36 eV, and at 2.48 eV all of them do, a spread of 0.12 eV. The first polarisation lies along b and the last at 7° from c, 90° apart.", "Up to 9 eV, the mean ε₂, smoothed by 0.1 eV, has a peak of 14 at 4.5 eV.", "The mean index rises by 0.4659 from 656 to 486 nm, for an Abbe number of 5.0, which doesn't count, since the crystal absorbs at or near those wavelengths.", "Sunlight (AM1.5G) offers 10.7 mA/cm² above the band gap of 2.19 eV, of which a film 500 nm thick on a mirror, with no reflection at its front, absorbs 7.9 by direct transitions. With only the radiative loss of a perfect absorber with that gap, a film's efficiency would be 13.7%."]}, "run_times": {"this_property": ["HSE06 single point with band energies (20 atoms, 24 k-points, bands at 7 k-points): 44 s on 32 vCPUs (AMD EPYC).", "r²SCAN+rVV10 single point with independent-particle optics (20 atoms, 36 k-points, 18-point k-mesh for the optics, 227 bands, k·p interpolation between the k-points): 37 s on 16 vCPUs (AMD EPYC).", "r²SCAN+rVV10 single point with independent-particle optics (20 atoms, 36 k-points, 1 k-point for the optics, 36 empty bands): 36 s on 16 vCPUs (AMD EPYC).", "Together these used 43 vCPU-minutes."]}}